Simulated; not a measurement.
{"material": "amorphous AlErO₃ on monolayer MoTe₂", "family": "amorphous insulators on monolayer channels", "design": {"channel": "MoTe2", "host": "Al", "guest": "Er", "share": 0.5, "nitrogen": 0}, "what": "one periodic stack of amorphous AlErO₃ and monolayer MoTe₂, with two interfaces", "formula": "Al30Er30Mo12H8O94Te24", "method": "A stack is periodic, with one perfect trigonal prismatic sheet of 12 formula units between the two faces of a film of the insulator. The film was melted and quenched alone by the learned potential PET-MAD, with every mass set to 25 u, and four hydrogens on each face, which extra anions balance (two H₂O in an oxide). Restraints kept it within 21 Å, the anions apart, and each hydrogen on an anion near its face. That potential, with D3's dispersion, laid the sheet on the film and set the stack's height. Then r²SCAN+rVV10 relaxed its atoms for up to about eight steps at Γ, and r²SCAN at one other k-point lined up the sheet and the film's middle by the potentials at their atoms. The insulator's edges are medians over 6 cells of the glass alone, which PET-MAD quenched and r²SCAN relaxed. They are from PBE0 with 1/ε∞ of exact exchange, in one snapshot of PET-MAD's zero-point and 300 K vibrations. The sheet is cut from the 2H crystal, as r²SCAN+rVV10 relaxes that. Its edges are the free sheet's in HSE06, each moved as spin–orbit coupling moves r²SCAN's. The code is our DFT code, but for the crystal, the spin–orbit shifts and the glass's ε∞, which are VASP's.", "check_against_measurements": {"summary": "This method failed its check, against 20 barriers for holes by photoemission on MoS₂ and WS₂ of one or more layers. A change of insulator was 1.31 eV off (root mean square), where 0.5 was allowed and predicting no change gives 1.28. The values were 1.0 eV off, and the worst, one each of TiO₂ and ZnO, 2.5 eV. Three changes of channel on silica were 0.95 eV off, against 0.57. Six conduction edges by internal photoemission were from 0.4 eV too low to 1.4 eV too high. These figures are from before hydrogen was tethered to the anions in the melt. The channel's gap, which the barrier for electrons subtracts, is unchecked, as are the density, the permittivity and the bonds.", "properties": {}}, "known_limit": "Where our DFT code holds a lanthanide's 4f shell in the core, it uses pslibrary's PAW files with an added f projector. That projector was set by agreement with VASP, so a repeat in VASP isn't wholly independent.", "caveats": ["The barriers rest on the dipoles of the film's faces, which the potential and the assumed amount of hydrogen set, and the standard errors leave that out. The potential feels no long-range field, and nothing keeps a film unpolarised. So a stack's barriers are for the film's middle, between faces whose own can differ by 2 eV. An insulator that is grown on a sheet may meet it quite differently, and its screening of the sheet's gap isn't included.", "A stack has a gap if r²SCAN gives it over 0.3 eV at its one k-point. The others are averaged in, and the mean is unsound if they are the majority.", "The learned potential treated Er as Y. DFT has Er with its 4f shell in the core, so the edges leave out any 4f levels.", "By our own rule, a cell is partly crystallised if its cations' strongest Bragg peak is over half a perfect crystal's. Glassy ones have 0.15 to 0.4 of it, and some lie between.", "The hybrid's gaps of these glasses can miss those of real films by about 2 eV either way. Silica's is 9.9 eV against a measured 8.9 (Afanas'ev and Stesmans, 2000).", "The quick quench leaves defects in some films, such as molecules of water, or silicon with under four anions."], "this_stack": {"electron_barrier_ev": 1.832, "hole_barrier_ev": 3.178, "r2scan_gap_at_one_k_point_ev": 1.512}, "mean_of_all_stacks": {"electron_barrier_ev": 2.323, "hole_barrier_ev": 2.687, "percent_with_a_gap": 100.0}, "partly_crystallised": false, "strongest_bragg_peak_of_the_cations": 0.131, "closest_pair_across_without_hydrogen": {"atoms": "Te–O", "angstrom": 2.99}, "hydrogens_on_no_anion": 0, "quench_ps": 14.4, "structure_from_learned_potential": {"lattice_angstrom": [[12.271, 0.0, 0.0], [-6.135, 10.627, 0.0], [0.0, 0.0, 26.899]], "sites_fractional": [["Mo", 0.1604, 0.7061, 0.0738], ["Te", 0.8245, 0.3717, 0.0078], ["Te", 0.8298, 0.3738, 0.1418], ["Mo", 0.3269, 0.0397, 0.0754], ["Te", 0.9925, 0.7049, 0.0077], ["Te", 0.9944, 0.707, 0.141], ["Mo", 0.1585, 0.2042, 0.0733], ["Te", 0.8272, 0.8729, 0.0069], ["Te", 0.8268, 0.8764, 0.1385], ["Mo", 0.3267, 0.5401, 0.0733], ["Te", 0.9942, 0.2068, 0.0057], ["Te", 0.9929, 0.2067, 0.1396], ["Mo", 0.4949, 0.8732, 0.0744], ["Te", 0.1607, 0.5403, 0.0064], ["Te", 0.1608, 0.5404, 0.1401], ["Mo", 0.494, 0.3728, 0.0748], ["Te", 0.1613, 0.0379, 0.0074], ["Te", 0.1587, 0.0396, 0.1417], ["Mo", 0.6601, 0.7064, 0.0738], ["Te", 0.3276, 0.3719, 0.0074], ["Te", 0.3236, 0.3719, 0.1393], ["Mo", 0.8269, 0.0422, 0.0726], ["Te", 0.4945, 0.7066, 0.007], ["Te", 0.4933, 0.7051, 0.1406], ["Mo", 0.6604, 0.2067, 0.0761], ["Te", 0.3279, 0.8738, 0.0079], ["Te", 0.3269, 0.8711, 0.141], ["Mo", 0.8272, 0.5392, 0.075], ["Te", 0.4941, 0.2054, 0.0088], ["Te", 0.4926, 0.2065, 0.1429], ["Mo", 0.9943, 0.8734, 0.0741], ["Te", 0.6609, 0.5384, 0.0079], ["Te", 0.661, 0.5415, 0.1413], ["Mo", 0.9942, 0.3738, 0.0732], ["Te", 0.6594, 0.0426, 0.0078], ["Te", 0.6616, 0.0383, 0.1415], ["O", 0.4713, 0.1816, 0.4141], ["O", 0.7895, 0.3219, 0.778], ["Al", 0.1346, 0.9033, 0.5034], ["O", 0.2179, 0.328, 0.663], ["Al", 0.9489, 0.513, 0.3179], ["Al", 0.8547, 0.9008, 0.2586], ["O", 0.5073, 0.0598, 0.3237], ["Er", 0.735, 0.5604, 0.3535], ["O", 0.323, 0.731, 0.595], ["O", 0.3499, 0.5029, 0.5852], ["Er", 0.6267, 0.0278, 0.4644], ["O", 0.229, 0.8259, 0.5198], ["Al", 0.2441, 0.6606, 0.6555], ["Er", 0.9714, 0.423, 0.4394], ["O", 0.4366, 0.9108, 0.4365], ["Al", 0.1779, 0.9265, 0.6483], ["O", 0.1735, 0.9414, 0.436], ["Al", 0.3677, 0.8309, 0.7892], ["O", 0.3464, 0.2739, 0.3544], ["Er", 0.5972, 0.1163, 0.7738], ["O", 0.5203, 0.538, 0.5044], ["Al", 0.8487, 0.6275, 0.5396], ["O", 0.7519, 0.1786, 0.4105], ["O", 0.2659, 0.2444, 0.2588], ["Al", 0.1349, 0.0685, 0.4404], ["O", 0.0402, 0.9907, 0.4936], ["Er", 0.9764, 0.3447, 0.6427], ["O", 0.6349, 0.3747, 0.6176], ["O", 0.3054, 0.4637, 0.3248], ["Al", 0.8659, 0.2887, 0.8269], ["Er", 0.719, 0.2992, 0.5518], ["O", 0.8823, 0.3736, 0.8793], ["O", 0.6336, 0.7477, 0.4484], ["O", 0.0738, 0.5787, 0.4913], ["Er", 0.4201, 0.2049, 0.4874], ["O", 0.4343, 0.5175, 0.2407], ["Er", 0.876, 0.0858, 0.765], ["O", 0.9188, 0.6425, 0.3175], ["Al", 0.4155, 0.9362, 0.6883], ["Al", 0.2595, 0.5751, 0.7471], ["O", 0.4556, 0.8593, 0.7319], ["O", 0.721, 0.8989, 0.8017], ["Er", 0.0836, 0.126, 0.6823], ["O", 0.5446, 0.1262, 0.5207], ["O", 0.8757, 0.5166, 0.5728], ["Er", 0.4931, 0.2163, 0.6686], ["O", 0.1037, 0.0136, 0.6161], ["O", 0.7502, 0.1217, 0.826], ["Al", 0.1379, 0.2784, 0.7935], ["Er", 0.5938, 0.9337, 0.3165], ["O", 0.5697, 0.9165, 0.5361], ["O", 0.3257, 0.2729, 0.5809], ["Er", 0.2555, 0.7166, 0.4536], ["O", 0.1062, 0.5642, 0.3044], ["O", 0.8616, 0.4531, 0.3778], ["O", 0.6246, 0.771, 0.6895], ["O", 0.1582, 0.6134, 0.7179], ["O", 0.3495, 0.6772, 0.7946], ["O", 0.0758, 0.2802, 0.5799], ["O", 0.039, 0.0465, 0.3894], ["O", 0.7814, 0.6219, 0.4834], ["Al", 0.4894, 0.3157, 0.382], ["Er", 0.099, 0.1005, 0.3071], ["Er", 0.0941, 0.6543, 0.5646], ["Al", 0.6858, 0.1032, 0.6544], ["O", 0.1481, 0.3976, 0.2448], ["O", 0.0824, 0.1291, 0.7641], ["O", 0.5404, 0.7187, 0.5942], ["O", 0.1726, 0.5411, 0.4022], ["O", 0.7044, 0.9165, 0.3737], ["O", 0.2608, 0.8258, 0.6684], ["Er", 0.276, 0.074, 0.7683], ["Al", 0.2332, 0.3494, 0.5989], ["O", 0.6273, 0.3999, 0.7219], ["O", 0.5931, 0.3764, 0.5163], ["O", 0.794, 0.633, 0.6817], ["O", 0.9444, 0.0661, 0.2492], ["Al", 0.4817, 0.6269, 0.4645], ["O", 0.3951, 0.7184, 0.338], ["O", 0.4592, 0.1555, 0.8138], ["O", 0.0342, 0.2781, 0.441], ["O", 0.1156, 0.5399, 0.623], ["O", 0.3812, 0.6636, 0.4987], ["Al", 0.6445, 0.5503, 0.7102], ["O", 0.5225, 0.5195, 0.6611], ["Er", 0.0905, 0.7454, 0.7233], ["O", 0.955, 0.9005, 0.3052], ["Al", 0.6591, 0.9623, 0.8458], ["O", 0.7504, 0.621, 0.5894], ["O", 0.8294, 0.7557, 0.3934], ["O", 0.9944, 0.2647, 0.8119], ["O", 0.8171, 0.7538, 0.2307], ["Er", 0.9422, 0.2438, 0.2691], ["Er", 0.8373, 0.85, 0.4834], ["O", 0.7695, 0.1157, 0.3125], ["Er", 0.366, 0.4006, 0.7202], ["O", 0.7913, 0.8605, 0.5606], ["Er", 0.707, 0.2467, 0.3429], ["O", 0.2301, 0.0161, 0.3233], ["O", 0.5921, 0.4512, 0.4152], ["Al", 0.3894, 0.6526, 0.5628], ["Al", 0.2227, 0.6449, 0.3481], ["Al", 0.4344, 0.5979, 0.3497], ["O", 0.7106, 0.0332, 0.714], ["O", 0.3351, 0.2163, 0.7102], ["O", 0.8658, 0.4557, 0.6757], ["O", 0.6893, 0.8625, 0.2629], ["O", 0.2748, 0.2719, 0.8151], ["Al", 0.754, 0.366, 0.7208], ["O", 0.0466, 0.7708, 0.6376], ["Al", 0.2467, 0.1082, 0.584], ["O", 0.4005, 0.5416, 0.4125], ["O", 0.5494, 0.5718, 0.7549], ["Al", 0.2897, 0.3994, 0.2653], ["O", 0.5186, 0.0191, 0.6388], ["O", 0.3259, 0.0501, 0.6225], ["Er", 0.5315, 0.4697, 0.5792], ["O", 0.3575, 0.6161, 0.6877], ["O", 0.8606, 0.2953, 0.5058], ["Al", 0.6277, 0.5031, 0.4754], ["O", 0.509, 0.9285, 0.8229], ["O", 0.2671, 0.0477, 0.529], ["O", 0.9602, 0.2062, 0.6965], ["O", 0.2222, 0.4233, 0.7617], ["Er", 0.3523, 0.9788, 0.3816], ["Al", 0.7379, 0.9273, 0.6784], ["O", 0.1407, 0.9468, 0.7102], ["Er", 0.9588, 0.1913, 0.512], ["O", 0.2583, 0.2219, 0.4524], ["O", 0.0438, 0.2388, 0.3354], ["Er", 0.3901, 0.1872, 0.2919], ["Er", 0.8807, 0.107, 0.3878], ["Al", 0.6934, 0.7726, 0.3869], ["Er", 0.5548, 0.7529, 0.7664], ["Al", 0.6587, 0.8754, 0.5733], ["O", 0.7851, 0.2257, 0.6125], ["O", 0.6607, 0.2099, 0.6972], ["O", 0.9909, 0.7737, 0.536], ["O", 0.2061, 0.7711, 0.3756], ["Er", 0.8918, 0.8147, 0.6238], ["O", 0.8603, 0.3665, 0.2869], ["Al", 0.79, 0.5158, 0.6333], ["O", 0.6586, 0.9133, 0.9054], ["O", 0.5862, 0.3427, 0.328], ["O", 0.5991, 0.6498, 0.345], ["O", 0.4222, 0.0576, 0.7251], ["O", 0.886, 0.9433, 0.6837], ["Er", 0.4155, 0.9513, 0.5619], ["Er", 0.0317, 0.8303, 0.3579], ["O", 0.7121, 0.9811, 0.623], ["Er", 0.2185, 0.3559, 0.3954], ["Al", 0.5006, 0.653, 0.6548], ["O", 0.2353, 0.8495, 0.7824], ["O", 0.8184, 0.0227, 0.4707], ["H", 0.1458, 0.4686, 0.2613], ["H", 0.4927, 0.5009, 0.2238], ["H", 0.8666, 0.7221, 0.2462], ["H", 0.6408, 0.7726, 0.257], ["H", 0.9394, 0.3791, 0.9048], ["H", 0.4754, 0.1957, 0.8457], ["H", 0.5791, 0.8744, 0.9223], ["H", 0.3354, 0.3324, 0.8377]]}, "structure_after_r2scan": {"lattice_angstrom": [[12.271, 0.0, 0.0], [-6.135, 10.627, 0.0], [0.0, 0.0, 26.899]], "sites_fractional": [["Mo", 0.1324, 0.7313, 0.0748], ["Te", 0.7995, 0.4015, 0.0106], ["Te", 0.8012, 0.403, 0.1421], ["Mo", 0.2997, 0.072, 0.0766], ["Te", 0.9674, 0.7348, 0.0082], ["Te", 0.9707, 0.735, 0.1425], ["Mo", 0.1286, 0.2297, 0.0762], ["Te", 0.8016, 0.9022, 0.0102], ["Te", 0.8007, 0.9044, 0.1397], ["Mo", 0.2991, 0.5711, 0.0759], ["Te", 0.9669, 0.2359, 0.0082], ["Te", 0.9646, 0.2352, 0.1429], ["Mo", 0.4709, 0.9031, 0.0761], ["Te", 0.1339, 0.5676, 0.0076], ["Te", 0.134, 0.5694, 0.1437], ["Mo", 0.4702, 0.4017, 0.0761], ["Te", 0.1339, 0.0682, 0.0085], ["Te", 0.1323, 0.0671, 0.1445], ["Mo", 0.6305, 0.7322, 0.0758], ["Te", 0.2994, 0.4004, 0.0106], ["Te", 0.2983, 0.4002, 0.1405], ["Mo", 0.799, 0.0729, 0.0751], ["Te", 0.4666, 0.7353, 0.0088], ["Te", 0.4665, 0.7349, 0.1436], ["Mo", 0.6303, 0.232, 0.0768], ["Te", 0.3018, 0.9037, 0.0103], ["Te", 0.2999, 0.901, 0.1415], ["Mo", 0.8007, 0.5719, 0.076], ["Te", 0.4669, 0.2351, 0.0092], ["Te", 0.4665, 0.2353, 0.1445], ["Mo", 0.9715, 0.9019, 0.076], ["Te", 0.6336, 0.5685, 0.0086], ["Te", 0.6348, 0.5695, 0.1432], ["Mo", 0.9708, 0.4033, 0.0759], ["Te", 0.6327, 0.0702, 0.0083], ["Te", 0.6339, 0.0684, 0.144], ["O", 0.469, 0.1736, 0.4157], ["O", 0.7953, 0.3111, 0.7746], ["Al", 0.1393, 0.8934, 0.5032], ["O", 0.2272, 0.3115, 0.6599], ["Al", 0.9543, 0.5043, 0.321], ["Al", 0.8622, 0.9015, 0.2605], ["O", 0.5213, 0.048, 0.3312], ["Er", 0.7407, 0.5493, 0.3549], ["O", 0.3257, 0.7222, 0.5936], ["O", 0.3541, 0.4948, 0.5837], ["Er", 0.6268, 0.0249, 0.4663], ["O", 0.2356, 0.8184, 0.5203], ["Al", 0.2485, 0.6514, 0.6542], ["Er", 0.9833, 0.4236, 0.4403], ["O", 0.439, 0.9083, 0.4399], ["Al", 0.1829, 0.9222, 0.6478], ["O", 0.1768, 0.9309, 0.4353], ["Al", 0.3796, 0.8236, 0.786], ["O", 0.3581, 0.2853, 0.3568], ["Er", 0.6087, 0.1086, 0.77], ["O", 0.5264, 0.5319, 0.5051], ["Al", 0.8561, 0.6219, 0.539], ["O", 0.7519, 0.1671, 0.4127], ["O", 0.2596, 0.2409, 0.2638], ["Al", 0.1366, 0.057, 0.4405], ["O", 0.043, 0.9755, 0.4935], ["Er", 0.9756, 0.339, 0.6385], ["O", 0.6377, 0.3642, 0.6153], ["O", 0.298, 0.4612, 0.3282], ["Al", 0.874, 0.2813, 0.8237], ["Er", 0.721, 0.2949, 0.5501], ["O", 0.8934, 0.3732, 0.8741], ["O", 0.6417, 0.7384, 0.4486], ["O", 0.0818, 0.5763, 0.4917], ["Er", 0.421, 0.199, 0.4882], ["O", 0.4373, 0.5122, 0.2516], ["Er", 0.8815, 0.0814, 0.7614], ["O", 0.9243, 0.6337, 0.3211], ["Al", 0.4233, 0.9273, 0.6854], ["Al", 0.2681, 0.5661, 0.7455], ["O", 0.4628, 0.8468, 0.7275], ["O", 0.7295, 0.8926, 0.7966], ["Er", 0.0793, 0.1177, 0.6779], ["O", 0.5499, 0.1211, 0.5203], ["O", 0.8814, 0.509, 0.5717], ["Er", 0.5009, 0.207, 0.667], ["O", 0.1101, 0.0083, 0.6154], ["O", 0.7599, 0.1149, 0.822], ["Al", 0.1435, 0.2675, 0.7899], ["Er", 0.6038, 0.9267, 0.3221], ["O", 0.5736, 0.91, 0.5354], ["O", 0.3324, 0.2663, 0.5765], ["Er", 0.2628, 0.7145, 0.4543], ["O", 0.1122, 0.5579, 0.3076], ["O", 0.8674, 0.4432, 0.3807], ["O", 0.6303, 0.7625, 0.6874], ["O", 0.1675, 0.6081, 0.7174], ["O", 0.3619, 0.67, 0.7919], ["O", 0.0782, 0.2743, 0.579], ["O", 0.0358, 0.0323, 0.3908], ["O", 0.789, 0.6199, 0.4834], ["Al", 0.4971, 0.3113, 0.3842], ["Er", 0.1005, 0.093, 0.3113], ["Er", 0.1002, 0.6491, 0.5642], ["Al", 0.6923, 0.0962, 0.6508], ["O", 0.1442, 0.3946, 0.2473], ["O", 0.0814, 0.1227, 0.7575], ["O", 0.5437, 0.7114, 0.5928], ["O", 0.1807, 0.5359, 0.4053], ["O", 0.7204, 0.9096, 0.3761], ["O", 0.2669, 0.8186, 0.667], ["Er", 0.2934, 0.0709, 0.7657], ["Al", 0.2378, 0.3405, 0.5961], ["O", 0.6356, 0.3922, 0.7188], ["O", 0.5966, 0.3692, 0.5159], ["O", 0.7967, 0.6252, 0.6788], ["O", 0.9524, 0.0664, 0.2542], ["Al", 0.4879, 0.6196, 0.4642], ["O", 0.4082, 0.7139, 0.3412], ["O", 0.4754, 0.1495, 0.8102], ["O", 0.0377, 0.274, 0.4428], ["O", 0.1184, 0.5322, 0.6221], ["O", 0.3869, 0.6582, 0.4972], ["Al", 0.6487, 0.5405, 0.7079], ["O", 0.5268, 0.5098, 0.6584], ["Er", 0.1093, 0.747, 0.7235], ["O", 0.9661, 0.8932, 0.3041], ["Al", 0.6696, 0.9556, 0.8418], ["O", 0.7534, 0.6106, 0.5879], ["O", 0.8371, 0.7442, 0.3926], ["O", 0.0011, 0.2569, 0.8076], ["O", 0.8257, 0.7644, 0.2261], ["Er", 0.9488, 0.2382, 0.2746], ["Er", 0.8406, 0.8488, 0.4841], ["O", 0.779, 0.1098, 0.3177], ["Er", 0.3726, 0.3926, 0.7158], ["O", 0.7947, 0.8485, 0.5603], ["Er", 0.7111, 0.2354, 0.3454], ["O", 0.2449, 0.0259, 0.3261], ["O", 0.6044, 0.4462, 0.4162], ["Al", 0.3928, 0.6444, 0.5614], ["Al", 0.2332, 0.6371, 0.3501], ["Al", 0.4414, 0.5876, 0.3498], ["O", 0.7162, 0.0268, 0.7117], ["O", 0.3576, 0.2165, 0.7111], ["O", 0.8697, 0.4445, 0.672], ["O", 0.6972, 0.8613, 0.2675], ["O", 0.2681, 0.2446, 0.8142], ["Al", 0.7603, 0.3574, 0.718], ["O", 0.0508, 0.7662, 0.6398], ["Al", 0.2531, 0.1015, 0.5828], ["O", 0.408, 0.5304, 0.4129], ["O", 0.5533, 0.5638, 0.7515], ["Al", 0.2841, 0.3962, 0.2688], ["O", 0.5243, 0.0116, 0.6355], ["O", 0.3325, 0.0449, 0.6219], ["Er", 0.5355, 0.4601, 0.5779], ["O", 0.3617, 0.6038, 0.6852], ["O", 0.8665, 0.299, 0.5049], ["Al", 0.6359, 0.4995, 0.4761], ["O", 0.5214, 0.9247, 0.8179], ["O", 0.2738, 0.039, 0.5282], ["O", 0.9604, 0.1998, 0.6908], ["O", 0.2344, 0.4142, 0.7599], ["Er", 0.3579, 0.9737, 0.3819], ["Al", 0.7424, 0.9193, 0.6766], ["O", 0.1556, 0.9456, 0.7104], ["Er", 0.9568, 0.1925, 0.5123], ["O", 0.2594, 0.2111, 0.4525], ["O", 0.0497, 0.2322, 0.3399], ["Er", 0.3912, 0.1975, 0.2946], ["Er", 0.8842, 0.1023, 0.3908], ["Al", 0.702, 0.7619, 0.387], ["Er", 0.5623, 0.7442, 0.7634], ["Al", 0.663, 0.8671, 0.5718], ["O", 0.7889, 0.2173, 0.6076], ["O", 0.668, 0.2021, 0.6938], ["O", 0.0007, 0.7647, 0.5385], ["O", 0.2184, 0.7661, 0.377], ["Er", 0.8937, 0.8007, 0.6241], ["O", 0.8645, 0.357, 0.2907], ["Al", 0.793, 0.5062, 0.6311], ["O", 0.6695, 0.9096, 0.9016], ["O", 0.5921, 0.3333, 0.3303], ["O", 0.6067, 0.6379, 0.3459], ["O", 0.4343, 0.05, 0.7227], ["O", 0.8902, 0.9339, 0.6807], ["Er", 0.4212, 0.9449, 0.56], ["Er", 0.0296, 0.8198, 0.3594], ["O", 0.7184, 0.974, 0.621], ["Er", 0.223, 0.3518, 0.3975], ["Al", 0.5059, 0.644, 0.6529], ["O", 0.25, 0.8464, 0.7803], ["O", 0.8226, 0.0198, 0.474], ["H", 0.1414, 0.4652, 0.2645], ["H", 0.4882, 0.5114, 0.2247], ["H", 0.8737, 0.7288, 0.2399], ["H", 0.6482, 0.773, 0.2588], ["H", 0.9402, 0.3754, 0.903], ["H", 0.4927, 0.1873, 0.8426], ["H", 0.5962, 0.8837, 0.9219], ["H", 0.331, 0.302, 0.837]]}, "definitions": "The barrier for holes is the channel's valence edge less the insulator's, and that for electrons is the insulator's conduction edge less the channel's. By our own rule, the glass's valence edge passes over one filled level for every 20 anions, which in oxides usually puts it 0.2 to 0.7 eV under the highest, and with nitrogen can put it further. Its conduction edge passes over up to as many empty levels that are spread over fewer than ten atoms.", "run_times": ["r²SCAN and HSE06 on the channel in our DFT code, 2 runs (3 to 12 atoms): 17 to 235 s each on 16 vCPUs (AMD EPYC, Intel Xeon).", "melt, quench and vibrations of the glass with PET-MAD, 6 runs (110 atoms): 2,322 to 3,211 s each on 4 vCPUs (AMD EPYC).", "r²SCAN relaxation of the glass in our DFT code, 6 runs (110 atoms): 105 to 1,560 s each on 16 vCPUs (AMD EPYC, Intel Xeon).", "levels of the glass in our DFT code, once with HSE06 and twice with dielectric-dependent PBE0, 6 runs (110 atoms): 203 to 401 s each on 16 vCPUs (AMD EPYC, Intel Xeon).", "melt and quench of the film with PET-MAD, 16 runs (162 atoms): 2,057 to 3,717 s each on 4 vCPUs (AMD EPYC).", "relaxation of the sheet on the film with PET-MAD and D3, 16 runs (198 atoms): 492 to 860 s each on 4 vCPUs (AMD EPYC, Intel Xeon).", "r²SCAN+rVV10 relaxation of the stack in our DFT code, 15 runs (198 atoms): 114 to 372 s each on 16 vCPUs (AMD EPYC, Intel Xeon).", "r²SCAN+rVV10 relaxation of the stack in our DFT code, with no result as it stopped with an error, 2 runs: 229 to 234 s each on 16 vCPUs (AMD EPYC)."]}